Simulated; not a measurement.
{"property": "how strain changes a hop's barrier", "host": "quartz-type GeO2", "formula": "GeO2", "defect": "an interstitial Al", "symbol": "Al_i", "method": "Plane-wave PAW DFT, in a supercell of 126 sites with one k-point away from Γ, Gaussian smearing of 0.01 eV and no symmetry, at 0 K and without vibrations, dispersion or spin–orbit coupling. The starts are the lowest form and the highest saddle of the lowest path for long-range travel that a search with elastic bands had found in r²SCAN, without strain and with an older build. r²SCAN relaxed the atoms to 0.005 eV/Å without strain, and to 0.01 at each strain of the series. The saddle, to twice those forces, came from a minimum-mode search that tested its curvature and order once but not its ends, and was mostly followed by relaxations across that mode and our own Newton steps along it. HSE06 and PBEsol each moved the atoms again, without strain. Each method has its own lattice and elastic constants, and its cutoff's middle is 570 eV in r²SCAN, 510 eV in HSE06 and 510 eV in PBEsol. Each relaxed cell was searched for lower electronic states. A strained one starts from the unstrained structure and magnetic order, so another form may come lower under strain. Dipoles come from the stress less the perfect supercell's, averaged over the defect's own symmetry. Charged formation energies have Kumagai and Oba's correction, with r²SCAN's static permittivity and its slope in the strain. Their dipoles take the band edge's own slope, in place of the program's estimated offset. A barrier is a plain difference of energies.", "known_error": "This kind missed its check against measurements. The main methods missed five measured migration volumes, all small, by 93% of their mean size on average. Only one was in a host with a gap, germanium, where r²SCAN has the right sign but over twice the size. No saddle's anisotropy was checked. A migration volume can depend on the supercell's size, mostly in oxides and Ge. In r²SCAN a larger supercell changed 13 of 77 migration volumes by over 10% and 0.5 Å³, with a median of 19% among those. Ten of them were among the 32 in oxides, and two among the five in Ge.", "definitions": "Strain and stress are positive in tension. The conventional cell's a lies along x and its b in the plane of x and y, and tensors are listed as xx, yy, zz, yz, xz and xy. The elastic dipole is minus the formation energy's slope in the strain, with the atoms' chemical potentials fixed. The relaxation volume is that energy's slope in the pressure, where 1 Å³ is 6.24 meV/GPa. It's the crystal's change of volume at a fixed number of sites. An atom's listed neighbours are only its nearest, and may leave out bonds that are over about a tenth longer. A charged defect's values depend on where its electrons go, and have the Fermi level tied to the valence band's top unless they name the conduction band. Where a strain splits either edge, dipoles and slopes take its mean. The barrier is the saddle's energy over the lowest form's, which needn't lie beside it, and leaves out the defect's formation. The migration dipole is the saddle's less the mean over the lowest form's orientations, and a positive migration volume means that pressure raises the barrier. Under biaxial strain the crystal is a film on the named plane with a free face, and under uniaxial stress a bar along the named direction with free sides, both by linear elasticity. Slopes are for the printed orientation under each equivalent plane or direction. The series takes at each sign the one that lowers the energy most, as if the defect could turn, and does so for the form and the saddle separately, so it gives the easiest copy of this hop, which needn't be enough for long-range travel. The barrier's slopes hold only while a strain splits the lowest form's orientations by less than kT.", "notes": ["This charge needn't be the stable one at a given Fermi level."], "host_crystal": {"space_group": "P3_121", "a_b_c_Å": {"r²SCAN": [4.987, 4.987, 5.675], "HSE06": [5.066, 5.066, 5.698], "PBEsol": [4.989, 4.989, 5.691]}, "volume_per_atom_Å3": {"r²SCAN": 13.58, "HSE06": 14.07, "PBEsol": 13.63}, "bulk_modulus_GPa": {"r²SCAN": 40, "HSE06": 37, "PBEsol": 36}, "elastic_constants_in_r²SCAN_GPa": {"C11": 62, "C12": 24, "C13": 25, "C33": 111, "C44": 34, "C66": 19}, "band_gap_eV": {"r²SCAN": 4.22, "HSE06": 5.51, "PBEsol": 3.38}, "gap_under_pressure_meV_per_GPa": {"r²SCAN": 41.7, "HSE06": 56.0, "PBEsol": 31.1}}, "lowest_form": {"charge": 1, "net_spin_μB": 0, "structure_in_r²SCAN": {"point_group_within_0.1_Å": "1", "in_words": "One Al lies between the sites, with 4 O at 1.69 to 1.86 Å. One O has 1 Ge at 1.75 Å, 1 Al at 1.77 Å and 1 Ge at 2.00 Å, and lies 0.55 Å from a site of O, which in the perfect crystal has 2 neighbours at a mean 1.75 Å. One Ge lies between the sites, with 1 O at 1.84 Å and 1 O at 2.00 Å. A site of Ge, which in the perfect crystal has 4 neighbours at a mean 1.75 Å, is empty, with 3 O at 1.66 to 1.71 Å and 1 O at 2.07 Å from its middle. The host's other largest moves are O by 0.52 Å, O by 0.46 Å, O by 0.37 Å and O by 0.34 Å.", "nearest_atoms_Å": ["Al 1.05 -0.88 -0.21", "O 0.41 0.73 -0.57", "Ge -1.47 0.47 0.06", "O -0.56 -1.57 -0.21", "O 1.92 -0.95 1.24", "O -1.02 0.45 1.84", "Ge 1.15 2.19 -1.18", "O 2.33 -1.01 -1.56", "O -2.81 -1.19 -1.91"]}, "Bader_charges_and_volumes_in_r²SCAN": "Al +2.59 e and 3.6 Å³; O -1.45 e and 14.2 Å³; Ge +1.38 e and 15.3 Å³; the perfect host's Ge +2.56 e and 7.6 Å³; the perfect host's O -1.28 e and 16.6 Å³", "elastic_dipole_eV": {"r²SCAN": [7.8, 6.7, 5.9, 0.8, 1.4, 0.9], "HSE06": [6.4, 5.4, 4.4, 0.4, 2.1, 1.3], "PBEsol": [6.7, 6.0, 5.7, 0.8, 0.9, 1.0]}, "relaxation_volume_Å3": {"r²SCAN": 28.1, "HSE06": 24.1, "PBEsol": 27.6}, "relaxation_volume_with_the_Fermi_level_at_the_conduction_band_Å3": {"r²SCAN": 34.8, "HSE06": 33.1, "PBEsol": 32.6}}, "saddle": {"charge": 1, "net_spin_μB": 0, "structure_in_r²SCAN": {"point_group_within_0.1_Å": "1", "in_words": "One Al lies between the sites, with 1 O at 1.73 Å and 4 O at 1.89 to 1.99 Å. One O has 1 Ge at 1.71 Å and 1 Al at 1.73 Å, and lies 0.44 Å from a site of O, which in the perfect crystal has 2 neighbours at a mean 1.75 Å. One O lies between the sites, with 2 Ge at 1.83 to 1.92 Å. A site of O, which in the perfect crystal has 2 neighbours at a mean 1.75 Å, is empty, with 2 Ge at 1.27 to 1.29 Å from its middle. The host's other largest moves are Ge by 0.75 Å, O by 0.57 Å, O by 0.53 Å and Ge by 0.51 Å.", "nearest_atoms_Å": ["Al -0.63 -1.66 -0.04", "O 1.49 1.54 0.64", "O -1.78 -0.58 -0.76", "Ge -0.26 1.03 0.54", "Ge 1.62 0.40 -0.89", "Ge -3.34 -0.08 -1.25", "O -0.64 -0.68 1.58", "O 0.70 -1.40 -1.37", "O -1.54 -3.35 -0.07", "O 0.82 -2.50 1.04"]}, "Bader_charges_and_volumes_in_r²SCAN": "Al +2.59 e and 3.5 Å³; O -1.45 e and 15.4 Å³; O -1.24 e and 13.7 Å³", "elastic_dipole_eV": {"r²SCAN": [0.1, -1.0, -1.4, 0.6, 1.2, -3.2], "HSE06": [-1.8, -1.8, -2.6, 1.3, 1.6, -2.9], "PBEsol": [0.3, -1.1, -1.3, 0.4, 0.7, -3.1]}, "relaxation_volume_Å3": {"r²SCAN": -2.5, "HSE06": -8.4, "PBEsol": -2.4}, "relaxation_volume_with_the_Fermi_level_at_the_conduction_band_Å3": {"r²SCAN": 4.2, "HSE06": 0.6, "PBEsol": 2.6}}, "hop": {"largest_moves_between_its_ends": "O by (-0.5, -1.1, -0.3) Å, O by (0.3, 0.9, 0.4) Å and O by (-0.7, -0.3, -0.4) Å", "barrier_eV": {"r²SCAN": 2.56, "HSE06": 2.97, "PBEsol": 2.22}, "migration_dipole_eV": {"r²SCAN": [-7.2, -8.3, -7.2, 0.6, 1.2, -3.2], "HSE06": [-7.7, -7.7, -7.0, 1.3, 1.6, -2.9], "PBEsol": [-6.0, -7.4, -7.1, 0.4, 0.7, -3.1]}, "migration_volume_Å3": {"r²SCAN": -30.7, "HSE06": -32.6, "PBEsol": -30.0}, "slopes_of_the_barrier": {"meV_per_%_of_biaxial_strain": {"(0 0 1)": {"r²SCAN": 122, "HSE06": 122, "PBEsol": 103}}, "meV_per_%_of_strain_under_uniaxial_stress": {"[1 0 0]": {"r²SCAN": 34, "HSE06": 45, "PBEsol": 25}, "[1 1 0]": {"r²SCAN": 81, "HSE06": 76, "PBEsol": 75}, "[0 1 0]": {"r²SCAN": 8, "HSE06": 16, "PBEsol": 3}}}, "classical_rates_with_an_assumed_prefactor_of_1e13_per_s": {"at_400_°C": {"log10_of_hops_per_s": {"r²SCAN": -6.2, "HSE06": -9.2, "PBEsol": -3.7}, "factor_at_1_GPa_of_pressure": {"r²SCAN": 27.0, "HSE06": 33.0, "PBEsol": 25.0}, "range_of_the_methods_in_decades": 5.6}}}, "agreement_of_the_methods": "Each of the defect's volumes and slopes has 3 methods. Of the 9 that aren't close to zero, they agree on every sign, and their range is a median 16% of the largest size.", "series_in_r²SCAN": {"hydrostatic_pressure": {"volume_change_%": [-1.5, 0.0, 1.5], "pressure_GPa": [0.62, 0.0, -0.58], "lowest_form": {"mean_distance_from_Al_to_its_4_nearest_O_Å": [1.769, 1.771, 1.773]}, "saddle": {"mean_distance_from_Al_to_its_4_nearest_O_Å": [1.862, 1.863, 1.864]}, "barrier_eV": [2.447, 2.562, 2.676]}, "biaxial_strain_on_(0 0 1)": {"strain_%": [-2.0, -1.0, 0.0, 1.0, 2.0], "stress_GPa": [-1.6, -0.77, 0.0, 0.72, 1.4], "volume_change_per_unit_strain": 1.54, "lowest_form": {"mean_distance_from_Al_to_its_4_nearest_O_Å": [1.769, 1.77, 1.771, 1.772, 1.774]}, "saddle": {"mean_distance_from_Al_to_its_4_nearest_O_Å": [1.863, 1.863, 1.863, 1.862, 1.86]}, "barrier_eV": [2.327, 2.442, 2.562, 2.685, 2.808]}, "uniaxial_stress_along_[1 0 0]_unless_another_is_named": {"strain_%": [-1.0, 0.0, 1.0], "stress_GPa": [-0.51, 0.0, 0.51], "volume_change_per_unit_strain": 0.52, "lowest_form": {"direction": ["[0 1 0]", null, "[1 0 0]"], "mean_distance_from_Al_to_its_4_nearest_O_Å": [1.771, 1.771, 1.772]}, "saddle": {"direction": ["[1 1 0]", null, "[0 1 0]"], "mean_distance_from_Al_to_its_4_nearest_O_Å": [1.859, 1.863, 1.858]}, "barrier_eV": [2.495, 2.562, 2.577]}}, "run_times": ["r²SCAN relaxation and search for lower states of the perfect supercell, in the DFT code (126 atoms): 163 s on 8 vCPUs (AMD EPYC).", "r²SCAN relaxation and search for lower states, in the DFT code (127 atoms): 305 s on 8 vCPUs (Intel Xeon).", "r²SCAN relaxations and searches for lower states under strain of the perfect supercell, in the DFT code, 5 runs (126 atoms): 282 to 510 s each on 8 vCPUs (AMD EPYC).", "r²SCAN relaxations and searches for lower states under strain, in the DFT code (127 atoms): 1,686 s on 8 vCPUs (Intel Xeon).", "r²SCAN saddle search and search for lower states, in the DFT code (127 atoms): 931 s on 8 vCPUs (AMD EPYC 9755).", "r²SCAN saddle searches and searches for lower states under strain, in the DFT code (127 atoms): 1,725 s on 8 vCPUs (AMD EPYC).", "HSE06 relaxation and search for lower states of the perfect supercell, in the DFT code (126 atoms): 28 s on one H200.", "HSE06 relaxation and search for lower states, in the DFT code (127 atoms): 26 s on one H100.", "HSE06 saddle search and search for lower states, in the DFT code (127 atoms): 92 s on one H100.", "PBEsol relaxation and search for lower states of the perfect supercell, in the DFT code (126 atoms): 83 s on 8 vCPUs (AMD EPYC).", "PBEsol relaxation and search for lower states, in the DFT code (127 atoms): 68 s on 8 vCPUs (AMD EPYC).", "PBEsol saddle search and search for lower states, in the DFT code (127 atoms): 456 s on 8 vCPUs (Intel Xeon)."]}